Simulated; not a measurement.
{"formula": "Mn2FeAl", "space_group": "Imm2", "property": "orbital make-up of the electronic states", "method": {"name": "r²SCAN, with Löwdin's projections of the states", "program": "our DFT code", "known_error": "In our tests on 61 crystals, our DFT code and VASP agreed within 0.05 eV on a centre and 1 point on a share nine times in ten, but another choice of orbitals often changes a share by 10 to 60% of itself, and typically moves a centre by 0.1 eV, or by 0.3 for an early metal's d and 0.7 for a metal's p."}, "notes": ["Our DFT code projects the states on free atoms' orbitals, made orthogonal by Löwdin's method, and our own script averages over energy, so counts and shares are approximate.", "A shell's centre is the mean energy of the middle 80% of its filled states, over all its element's atoms, and its marks are the means around their 10% and 90% points. Its count includes its share of the bonds, so a formally empty shell has one too.", "Energies are from the Fermi level, and states are counted down to −12 eV, or −17 for Al 3p. A shell may have gaps between its marks, so its centre is a mean and needn't be a level. Weight in a distant band can pull a mark far out, and the centre too.", "Densities of states are of both spins, and are converged to about 5%, except beside narrow peaks and in dips. Those at the Fermi level are averaged over about 0.1 eV, so beside a steep edge they take in its tail.", "The rest of the states lies in shells that aren't named, such as most elements' outer s, or in no orbital, as between the atoms. Most metals' empty p shells aren't projected on, so their neighbours' counts and shares take in part of that weight.", "The remaining notes are on the crystal's structure and ground state.", "r²SCAN puts the magnetic metals Cr, Fe and Co too low in energy beside many of their compounds, so one that has been made can seem unstable, most of all where that element is among its competing phases.", "r²SCAN can give a metal moments that are too large, or that the real one lacks, and can choose the wrong order.", "r²SCAN's large moments on Mn made several metals' volumes over 5% too large in our tests."], "structure": {"cell": {"a": 3.42, "b": 3.987, "c": 7.6}, "sites": [["Mn", "2a", 0, 0, 0], ["Mn", "2b", 0, 0.5, 0.2493], ["Fe", "2a", 0, 0, 0.5086], ["Al", "2b", 0, 0.5, 0.7543]], "relaxed_in": "r²SCAN", "starting_structure": "a calculated one from the Alexandria database"}, "values": {"filled_shells": {"Mn 3d": {"electrons_per_atom": 5.7, "centre_eV": -2.62, "lower_mark_eV": -4.3, "upper_mark_eV": -0.9}, "Fe 3d": {"electrons_per_atom": 6.9, "centre_eV": -2.06, "lower_mark_eV": -4.0, "upper_mark_eV": -0.6}, "Al 3p": {"electrons_per_atom": 2.7, "centre_eV": -3.5, "lower_mark_eV": -6.3, "upper_mark_eV": -0.9}}, "states_at_the_fermi_level_per_eV_per_atom": 0.42, "mean_states_per_eV_per_atom_in_ranges_from_the_fermi_level": {"−1.5 to 0 eV": 0.98, "−0.3 to 0 eV": 0.53, "0 to 0.3 eV": 0.42, "0 to 1.5 eV": 0.67}, "shares_at_the_fermi_level_percent": {"Mn 3d": 45, "Fe 3d": 32, "Al 3p": 13, "the rest": 11}, "states_at_the_fermi_level_per_eV_per_atom_of_its_element": {"Mn 3d": 0.38, "Fe 3d": 0.53, "Al 3p": 0.21}}, "ground_state": {"method": "r²SCAN", "program": "our DFT code", "energy_above_hull_meV_per_atom": 25, "magnetic_order": "antiferromagnetic"}, "notes_on_the_results": {"notes": ["Within 1.5 eV of the Fermi level the density of states, per eV and atom and averaged over about 0.1 eV, is highest (1.42) at −1.40 eV. Within 1.5 eV of the Fermi level it is lowest (0.40) at +0.10 eV.", "The remaining notes are on the crystal's structure and ground state.", "The crystal's relaxation began in space group F-43m with 4 atoms in the primitive cell, and didn't keep that symmetry."]}, "run_times": {"this_property": ["Our DFT code, r²SCAN single point with density of states (8 atoms, 450 k-points, 2,907-point k-mesh for the density of states, spin-polarised): 86 s on 16 vCPUs (AMD EPYC)."]}}